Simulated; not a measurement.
{"formula": "MgHfPt2", "space_group": "P4/mmm", "property": "electric field gradients and quadrupole couplings", "method": {"name": "r²SCAN", "program": "dft", "known_error": "These runs use's own PAW data, which differ from the ground state's."}, "notes": ["The gradients are for atoms at rest. Vzz is the tensor's principal value of largest size. A coupling is the size of eQVzz/h, for the isotope's tabulated quadrupole moment Q (Stone, IAEA, INDC(NDS)-0833, 2021).", "Spin–orbit coupling is left out, which can move the gradients at and beside Hf and Pt. In our tests it moved some heavy elements' by next to nothing, and Bi's in Bi₂Se₃ by over half.", "We haven't compared a gradient at Pt with measurement, so the known error doesn't cover it."], "caution": "Some of these results are doubtful; see the notes after them.", "values": {"sites": {"Mg": {"Vzz_1e21_V_per_m2": -0.3, "asymmetry": 0.0, "isotope": "25Mg", "quadrupole_coupling_size_MHz": 1.46, "highest_NQR_line_MHz": 0.437}, "Hf": {"Vzz_1e21_V_per_m2": 1.07, "asymmetry": 0.0, "isotope": "177Hf", "quadrupole_coupling_size_MHz": 86.9, "highest_NQR_line_MHz": 18.6}, "Pt": {"Vzz_1e21_V_per_m2": -2.22, "asymmetry": 0.0, "Vzz_axis": "along c"}}}, "structure": {"cell": {"a": 3.271, "c": 6.469}, "sites": [["Mg", "1a", 0, 0, 0], ["Hf", "1b", 0, 0, 0.5], ["Pt", "2h", 0.5, 0.5, 0.256]], "relaxed_in": "r²SCAN", "starting_structure": "a calculated one from the Alexandria database"}, "ground_state": {"method": "r²SCAN", "program": "dft", "energy_above_hull_meV_per_atom": 43, "magnetic_order": "none"}, "notes_on_the_results": {"notes": ["By Löwdin's projections in the DFT code, Pt's d orbitals hold 9.11 electrons, and dxy + dx²−y² − (dxz + dyz)/2 − dz² is −0.03, with z along the axis of Vzz. These counts move charge from anions to cations, so they compare only between sites with like neighbours, and to about 0.03 electron. A positive imbalance makes Vzz more positive, but uneven p orbitals, which aren't counted, often outweigh it.", "The gradient at Pt is what is left of large parts that cancel.", "At Mg and Hf, a coarser mesh of k-points may change the gradient by up to a quarter, or by 0.04 × 10²¹ V/m² where it is small.", "The remaining notes are on the crystal's structure and ground state.", "Another structure of this formula, one from the Materials Project in space group Fm-3m, lies 33 meV per atom below the crystal."]}, "run_times": {"this_property": ["r²SCAN single point with electric field gradients (4 atoms, 13,824 k-points): 2.6 min on 4 vCPUs (Intel Xeon).", "r²SCAN single point with electric field gradients on a coarser k-mesh as a check (4 atoms, 5,776 k-points): 88 s on 4 vCPUs (Intel Xeon).", "r²SCAN single point (4 atoms, 3,072 k-points): 32 s on 4 vCPUs (Intel Xeon).", "Together these used 19 vCPU-minutes."]}}